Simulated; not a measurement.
{"formula": "Zr3Pt3In2Al", "space_group": "Amm2", "property": "plasma frequency and Fermi velocity", "method": {"name": "r²SCAN", "program": "The DFT code and BoltzTraP2 26.3.1", "known_error": "In our tests on 28 metals, its plasma frequencies missed the measured ones by 13% in the median and were mostly too high, most of all in the magnets Fe and FeSn, at 1.7 and 2.6 times the measured."}, "notes": ["BoltzTraP2 interpolated the bands from 539 irreducible k-points. The sums over the Fermi surface are at 300 K, without spin–orbit coupling. The plasma frequency is Drude's, unscreened. All electrons are taken to have one mean free path λ, which isn't calculated. Correlations that make electrons heavier are left out."], "caution": "Some of these results are doubtful; see the notes after them.", "values": {"plasma_frequency_eV": 3.01, "rms_fermi_velocity_1e5_m_per_s": 5.29, "resistivity_times_mean_free_path_1e-16_ohm_m2": 29.3, "lowest_plasma_frequency_eV": 0.83, "highest_plasma_frequency_eV": 5.07, "resistivity_times_mean_free_path_along_best_axis_1e-16_ohm_m2": 10.3, "resistivity_times_mean_free_path_along_worst_axis_1e-16_ohm_m2": 412}, "structure": {"cell": {"a": 3.68, "b": 12.815, "c": 7.256}, "sites": [["Zr", "2a", 0, 0, 0], ["Zr", "4d", 0, 0.1955, 0.387], ["Pt", "2a", 0, 0, 0.5699], ["Pt", "4e", 0.5, 0.1602, 0.1068], ["In", "4e", 0.5, 0.1324, 0.7264], ["Al", "2b", 0.5, 0, 0.3328]], "relaxed_in": "r²SCAN", "starting_structure": "a calculated one from the Open Quantum Materials Database"}, "ground_state": {"method": "r²SCAN", "program": "dft", "energy_above_hull_meV_per_atom": 0, "magnetic_order": "none"}, "notes_on_the_results": {"notes": ["The plasma frequency is 5.07 eV along a, 0.83 along b and 0.83 along c, with a root mean square of 3.01. On their own k-mesh, these sums have 0.23 states per eV and atom at the Fermi level.", "The resistivity times λ is 10.3 × 10⁻¹⁶ Ω m² along a, 391 along b and 412 along c, with a harmonic mean of 29.3.", "Its free electrons move almost only along one direction. Such a metal often opens a gap by a Peierls distortion, which needs a larger cell or less symmetry than the relaxation allows."]}, "run_times": {"this_property": ["r²SCAN single point with band energies (9 atoms, 256 k-points, bands at 92 k-points): 42 s on 4 vCPUs (AMD EPYC).", "r²SCAN single point with band energies, 4 runs (9 atoms, 256 k-points): from 15 s (bands at 210 k-points) to 23 s (bands at 320 k-points) on 16 vCPUs (AMD EPYC), summing to 83 s.", "BoltzTraP2, band interpolation and Boltzmann transport, 3 runs (9 atoms, 5 bands): from 3 s (92 irreducible k-points) to 5 s (210 irreducible k-points) on 4 vCPUs (AMD EPYC), summing to 12 s.", "Together these used 26 vCPU-minutes."]}}